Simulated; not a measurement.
{"formula": "CsHg4I", "space_group": "F-43m", "property": "effective masses", "method": {"name": "r²SCAN without spin–orbit coupling or phonons, as the bare bands' conductivity masses, averaged over each edge's carriers at 300 K", "program": "The DFT code and BoltzTraP2 26.3.1", "known_error": "In our tests against HSE06 with spin–orbit coupling, r²SCAN's mean masses were 8% off for the electrons of 12 semiconductors and 13% off for the holes of nine, which were mostly too light."}, "notes": ["The distance to the next band is the least at one k-point, among the states within 0.1 eV of the edge.", "Spin–orbit coupling on its heavy atoms can change the masses markedly.", "The remaining notes are on the crystal's structure and ground state.", "With spin–orbit coupling a gap in r²SCAN is usually too narrow, so it needn't be nearer the real one than the gap without."], "caution": "The crystal's structure or ground state is in some doubt; see the notes after the results.", "structure": {"cell": {"a": 9.52}, "sites": [["Cs", "4a", 0, 0, 0], ["Hg", "16e", 0.6233, 0.6233, 0.6233], ["I", "4c", 0.25, 0.25, 0.25]], "relaxed_in": "r²SCAN", "starting_structure": "a calculated one from the Alexandria database"}, "values": {"electron_mass_mₑ": 0.089, "electron_density_of_states_mass_mₑ": 0.085, "effective_density_of_conduction_states_at_300_K_per_cm3": 6.2e+17, "conduction_bottom_at": "Γ", "distance_to_the_next_conduction_band_eV": 1.72, "hole_mass_mₑ": 0.93, "hole_density_of_states_mass_mₑ": 6.3, "effective_density_of_valence_states_at_300_K_per_cm3": 3.9e+20, "valence_top_at": "W", "distance_to_the_next_valence_band_eV": 0.0}, "ground_state": {"method": "r²SCAN", "program": "dft", "energy_above_hull_meV_per_atom": 89, "magnetic_order": "none"}, "notes_on_the_results": {"notes": ["The remaining notes are on the crystal's structure and ground state.", "Without spin–orbit coupling, a narrow gap in r²SCAN of a compound of Sb, Te, Hg or Tl can be too wide as well as too narrow."]}, "run_times": {"this_property": ["r²SCAN single point with band energies, 2 runs (6 atoms, 5×5×5 k-mesh): 13 s (bands at 16 k-points) and 45 s (bands at 96 k-points) on 4 vCPUs (Intel Xeon).", "r²SCAN single point with band energies, 4 runs (6 atoms, 5×5×5 k-mesh): from 14 s (bands at 242 k-points) to 26 s (bands at 320 k-points) on 16 vCPUs (Intel Xeon), summing to 69 s.", "BoltzTraP2, band interpolation and Boltzmann transport (6 atoms, 4 bands, 562 irreducible k-points): 16 s on 4 vCPUs (AMD EPYC).", "Together these used 23 vCPU-minutes."]}}